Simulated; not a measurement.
{"material": "amorphous Zr₆₅La₃₅ oxide", "family": "amorphous high-κ oxides", "design": {"base": "Zr", "second": "La", "second_percent": 35, "third": null, "third_percent": 0, "fourth": null, "fourth_percent": 0, "nitrogen": 0}, "nominal_atomic_percent": {"La": 12.39, "O": 64.6, "Zr": 23.01}, "method": "One cell of this glass, which learned potentials quenched from the melt and DFT then relaxed. One cell's values scatter about the glass's. Springs kept the hot anions from pairing. So fast a quench leaves more disorder than a real glass has, and the composition may really crystallise or unmix. VASP then calculated the cells in r²SCAN+rVV10 at one k-point, without spin. A cell counts as relaxed if no force is over 0.15 eV/Å. A learned potential proposes how the ions follow a strain or a field, and directions in which it slides are pinned. That can leave one cell's modulus a fifth too high. The moduli are Voigt's averages, an upper bound. Neighbours are counted within 1.32 times the cation's usual distance to its three nearest anions, and their means are over the cations. The mean bond length averages each kind of bond's median. The formation energy is from the elements' crystals and molecules, whose runs had their own cutoff and k-meshes, with no correction. The electrons' responses are plain r²SCAN's. The spectrum is of independent electrons on a finer mesh, with the empty bands raised by HSE06's shift. Tauc's line is fitted where α is 30,000 to 200,000 per cm, and no gap is given where it ends well below the cells' lowest transitions. The index is at 633 nm, from ε∞ in a finite field, with that spectrum's dispersion.", "check_against_measurements": {"summary": "Against measurements on dense films and bulk glasses of oxides and oxynitrides, this method's mean error, and its root-mean-square error in a change, were: density 1% low and 5% (45 cases); Young's modulus 18% low and 21% (29 cases); index 1% high and 3% (34 cases); dielectric constant κ 3% low and 37% (76 cases); Tauc gap 13% low and 23% (31 cases, and 1 with no value). Over amorphous materials of all sorts, they were 1% high and 2% for 50 bond lengths, and 1% high and 13% for 53 coordination numbers. No formation energy or thermal conductivity was compared.", "properties": {"density": {"bar": "met", "least_change_taken_as_resolved": "12%"}, "Young's modulus": {"bar": "missed, with an error in a change of 21% (23% among films), against a bar of 11% and 64% for predicting no change", "least_change_taken_as_resolved": "26%"}, "refractive index": {"bar": "missed, with an error in a change of 4.1% among films, against a bar of 3.5% and 19% for predicting no change", "least_change_taken_as_resolved": "7%"}, "dielectric constant κ": {"bar": "missed, with an error in a change of 37% (45% among films), against a bar of 15% and 90% for predicting no change", "least_change_taken_as_resolved": "57%"}, "Tauc gap": {"bar": "missed, with an error in a change of 23%, against a bar of 9% and 39% for predicting no change", "least_change_taken_as_resolved": "26%"}, "mean bond length": {"bar": "missed, with an error in a change of 2.7% among films, against a bar of 2% and 22% for predicting no change", "least_change_taken_as_resolved": "4%"}, "mean coordination number": {"bar": "missed, with an error in a change of 13% (15% among films), against a bar of 10% and 69% for predicting no change", "least_change_taken_as_resolved": "17%"}}}, "known_limit": "In the comparison with measurements, five of nine films with much La or Zr had a calculated κ of 1.6 to 1.8 times the measured one, though two of LaLuO₃ had a third too little. So a rise in κ that comes from adding either may not be real.", "atoms_in_the_cell": {"La": 12, "O": 62, "Zr": 22}, "density_g_per_cm3": 5.721, "youngs_modulus_gpa": 122.974, "mean_coordination": 6.529, "mean_bond_length_angstrom": 2.264, "formation_energy_ev_per_atom": -3.735, "bulk_modulus_gpa": 115.707, "shear_modulus_gpa": 46.48, "failures": [], "structure_from_the_learned_potential": {"cubic_cell_side_angstrom": 11.092, "positions_angstrom": {"La": [[2.12, 3.076, 1.841], [8.16, 2.699, 1.831], [4.873, 10.916, 8.358], [2.44, 10.057, 0.468], [7.635, 1.999, 8.904], [3.234, 6.612, 3.006], [5.176, 3.413, 4.216], [8.45, 5.627, 10.121], [7.303, 6.548, 2.763], [0.04, 0.037, 7.514], [10.823, 6.358, 2.011], [10.123, 7.223, 6.269]], "O": [[1.076, 7.734, 3.557], [9.131, 8.099, 2.466], [6.05, 6.124, 9.805], [4.732, 2.393, 8.778], [3.556, 5.716, 10.487], [6.651, 4.901, 5.788], [1.258, 2.355, 3.916], [1.935, 6.742, 8.292], [5.379, 7.148, 3.949], [3.626, 2.988, 11.016], [0.256, 2.007, 9.005], [8.52, 8.327, 10.238], [9.715, 11.011, 9.489], [0.93, 4.723, 0.624], [4.066, 1.308, 4.668], [9.894, 8.825, 8.046], [7.203, 10.826, 7.516], [0.571, 2.641, 6.31], [9.674, 5.444, 4.686], [3.281, 7.028, 5.781], [4.487, 5.166, 7.858], [8.238, 6.706, 7.847], [1.223, 5.018, 3.289], [1.239, 0.197, 5.35], [3.637, 8.783, 9.505], [3.652, 0.418, 10.237], [11.03, 10.1, 0.557], [8.776, 0.016, 3.625], [5.356, 10.389, 1.299], [9.159, 3.53, 7.173], [8.373, 8.986, 5.953], [6.001, 10.141, 4.656], [6.023, 7.851, 6.979], [6.27, 3.137, 0.029], [7.191, 1.958, 5.451], [9.079, 2.593, 10.652], [3.362, 7.905, 1.061], [6.959, 4.175, 8.677], [8.418, 10.777, 0.856], [0.362, 7.354, 10.873], [8.76, 5.33, 1.298], [5.898, 1.654, 2.444], [2.563, 1.053, 7.654], [9.743, 2.907, 4.099], [6.385, 0.492, 10.281], [0.323, 10.34, 3.253], [9.673, 0.63, 5.892], [1.401, 1.41, 0.036], [3.524, 9.412, 3.832], [1.182, 9.688, 9.13], [3.684, 9.589, 6.682], [2.011, 4.042, 8.708], [10.312, 1.404, 1.918], [7.28, 4.14, 3.401], [3.041, 3.822, 5.624], [6.183, 9.059, 9.432], [10.647, 5.262, 9.208], [0.904, 8.807, 6.355], [3.965, 4.451, 2.641], [3.378, 0.822, 1.894], [6.271, 7.814, 0.914], [0.638, 5.242, 6.478]], "Zr": [[7.769, 8.788, 8.029], [0.268, 4.14, 4.75], [2.487, 2.06, 9.47], [4.704, 7.457, 10.646], [7.815, 10.936, 5.473], [2.765, 5.404, 6.876], [11.012, 3.716, 7.964], [6.916, 9.675, 0.141], [10.426, 8.969, 10.014], [6.383, 5.823, 7.49], [2.374, 8.609, 7.891], [8.236, 3.657, 5.326], [9.667, 9.991, 2.196], [5.053, 1.447, 0.461], [1.616, 9.37, 4.527], [4.987, 4.172, 9.798], [4.931, 8.476, 5.384], [2.437, 1.826, 5.749], [4.764, 0.01, 3.184], [1.448, 5.719, 10.115], [10.487, 1.127, 10.941], [10.714, 1.048, 4.125]]}}, "structure_relaxed_by_dft": {"cubic_cell_side_angstrom": 11.064, "positions_angstrom": {"La": [[2.128, 3.061, 1.843], [8.129, 2.687, 1.821], [4.841, 10.876, 8.334], [2.424, 10.034, 0.487], [7.619, 1.963, 8.878], [3.224, 6.594, 2.982], [5.17, 3.418, 4.222], [8.439, 5.568, 10.097], [7.284, 6.521, 2.755], [0.038, 0.047, 7.494], [10.785, 6.329, 2.022], [10.094, 7.211, 6.242]], "O": [[1.055, 7.713, 3.558], [9.098, 8.086, 2.454], [6.045, 6.105, 9.76], [4.746, 2.371, 8.748], [3.557, 5.701, 10.44], [6.621, 4.867, 5.786], [1.269, 2.344, 3.912], [1.903, 6.729, 8.267], [5.356, 7.086, 3.956], [3.627, 2.987, 10.979], [0.271, 1.994, 8.988], [8.488, 8.321, 10.213], [9.658, 11.007, 9.46], [0.951, 4.725, 0.635], [4.077, 1.301, 4.666], [9.865, 8.816, 8.024], [7.172, 10.806, 7.498], [0.561, 2.611, 6.296], [9.656, 5.442, 4.656], [3.261, 7.023, 5.784], [4.473, 5.137, 7.838], [8.226, 6.69, 7.818], [1.236, 5.008, 3.286], [1.237, 0.192, 5.335], [3.623, 8.766, 9.451], [3.636, 0.419, 10.215], [10.998, 10.1, 0.549], [8.749, 0.017, 3.615], [5.331, 10.346, 1.289], [9.141, 3.524, 7.163], [8.344, 8.96, 5.93], [5.986, 10.1, 4.638], [5.996, 7.838, 6.97], [6.271, 3.13, 0.044], [7.165, 1.959, 5.422], [9.07, 2.62, 10.608], [3.324, 7.881, 1.027], [6.944, 4.154, 8.646], [8.391, 10.779, 0.862], [0.339, 7.342, 10.869], [8.736, 5.297, 1.301], [5.901, 1.642, 2.43], [2.568, 1.045, 7.64], [9.728, 2.909, 4.091], [6.379, 0.477, 10.261], [0.336, 10.313, 3.233], [9.638, 0.635, 5.88], [1.404, 1.425, 0.056], [3.52, 9.366, 3.787], [1.173, 9.67, 9.113], [3.649, 9.581, 6.628], [2.01, 4.036, 8.682], [10.294, 1.409, 1.921], [7.268, 4.141, 3.402], [3.008, 3.817, 5.597], [6.152, 9.02, 9.419], [10.627, 5.25, 9.197], [0.879, 8.789, 6.337], [3.967, 4.437, 2.625], [3.371, 0.823, 1.899], [6.248, 7.766, 0.917], [0.627, 5.22, 6.471]], "Zr": [[7.746, 8.772, 8.008], [0.285, 4.125, 4.74], [2.476, 2.055, 9.451], [4.694, 7.446, 10.598], [7.784, 10.916, 5.452], [2.752, 5.389, 6.872], [10.989, 3.704, 7.95], [6.906, 9.641, 0.145], [10.394, 8.959, 9.986], [6.365, 5.813, 7.483], [2.354, 8.592, 7.858], [8.221, 3.66, 5.319], [9.647, 9.974, 2.19], [5.044, 1.437, 0.457], [1.624, 9.346, 4.518], [4.987, 4.155, 9.772], [4.912, 8.446, 5.364], [2.445, 1.812, 5.735], [4.767, 0.006, 3.177], [1.448, 5.73, 10.099], [10.462, 1.143, 10.916], [10.692, 1.048, 4.12]]}}, "run_times": ["melt and quench on the learned potential PET-MAD-S 1.6 (with VASP's single points, to correct its pressure), 6 runs (96 to 99 atoms): 5,118 to 7,387 s each on 4 vCPUs (AMD EPYC).", "r²SCAN+rVV10 relaxation in VASP, 6 runs (96 to 99 atoms): 428 to 1,332 s each on 16 vCPUs (AMD EPYC).", "r²SCAN response to a field in VASP, 4 runs (96 to 99 atoms): 2,506 to 4,077 s each on 16 vCPUs (AMD EPYC).", "r²SCAN+rVV10 force constants in VASP, 4 runs (96 to 99 atoms): 618 to 1,264 s each on 16 vCPUs (AMD EPYC).", "r²SCAN+rVV10 elastic constants in VASP, 6 runs (96 to 99 atoms): 937 to 2,206 s each on 16 vCPUs (AMD EPYC, Intel Xeon).", "HSE06 levels in VASP, 4 runs (96 to 99 atoms): 256 to 581 s each on 16 vCPUs (AMD EPYC, Intel Xeon).", "r²SCAN optical spectrum in VASP, 4 runs (96 to 99 atoms): 1,181 to 2,890 s each on 16 vCPUs (AMD EPYC)."]}